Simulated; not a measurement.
{"formula": "BaNbO2N", "space_group": "P4mm", "property": "infrared spectrum", "method": {"name": "r²SCAN, from the harmonic vibrations at Γ and the Born charges", "program": "dft", "known_error": "In our tests of r²SCAN on 200 measured infrared and Raman lines of 41 crystals, half of the frequencies were within 1.6% and nine in ten within 7%, soft ones worst, but no intensity was compared with a measurement."}, "notes": ["By symmetry, the optical modes are B1, seen in Raman spectra alone; and 3A1 + 4E, seen in both Raman and infrared spectra.", "Only a few kinds of bond are examined in naming a mode's motion, so it may also stretch others.", "The lines are at their harmonic, transverse frequencies. Stability away from Γ wasn't calculated. Intensities are areas, averaged over directions and for a mole of the formula as it's written. A relative one has the largest as 100, and is null where symmetry forbids the line. Brackets give the direction of the field that is absorbed. Only the main shares of the kinetic energy are given.", "The remaining notes are on the crystal's structure and ground state.", "The gap in r²SCAN is typically 20 to 30% too narrow, by our tests."], "structure": {"cell": {"a": 4.051, "c": 4.468}, "sites": [["Ba", "1a", 0, 0, 0], ["Nb", "1b", 0.5, 0.5, 0.4876], ["O", "2c", 0.5, 0, 0.5597], ["N", "1b", 0.5, 0.5, 0.0855]], "relaxed_in": "r²SCAN", "starting_structure": "a calculated one from the Open Quantum Materials Database"}, "values": {"infrared_active_lines": 7, "strongest_line_cm-1": 187, "its_intensity_km_per_mol": 2938, "total_intensity_km_per_mol": 7619, "highest_polar_longitudinal_frequency_cm-1": 922, "lines": [{"frequency_cm-1": 135, "symmetry": "A1 (∥ c)", "relative_intensity": 5, "raman_active": true, "kinetic_energy": "Ba 50%, Nb 28%, O 17%"}, {"frequency_cm-1": 137, "symmetry": "E (⊥ c)", "relative_intensity": 12, "raman_active": true, "kinetic_energy": "Ba 49%, Nb 27%, O 21%"}, {"frequency_cm-1": 187, "symmetry": "E (⊥ c)", "relative_intensity": 100, "raman_active": true, "kinetic_energy": "O 64%, Nb 35%", "motion": "stretches Nb–O"}, {"frequency_cm-1": 290, "symmetry": "B1", "relative_intensity": null, "raman_active": true, "kinetic_energy": "O 100%"}, {"frequency_cm-1": 311, "symmetry": "E (⊥ c)", "relative_intensity": 34, "raman_active": true, "kinetic_energy": "N 80%, O 16%", "motion": "turns NbN groups"}, {"frequency_cm-1": 377, "symmetry": "A1 (∥ c)", "relative_intensity": 17, "raman_active": true, "kinetic_energy": "O 70%, Nb 29%"}, {"frequency_cm-1": 504, "symmetry": "E (⊥ c)", "relative_intensity": 43, "raman_active": true, "kinetic_energy": "O 88%", "motion": "stretches Nb–O"}, {"frequency_cm-1": 807, "symmetry": "A1 (∥ c)", "relative_intensity": 48, "raman_active": true, "kinetic_energy": "N 89%", "motion": "stretches Nb–N"}]}, "ground_state": {"method": "r²SCAN", "program": "dft", "energy_above_hull_meV_per_atom": 25, "magnetic_order": "none"}, "notes_on_the_results": {"notes": ["The Born charges, as means over directions and each element's atoms, are 2.77 for Ba, 6.13 for Nb, −3.04 for O and −2.82 for N. A line's dipole needn't follow from the mean Born charges, since their principal values run from −5.35 to −1.80 for O and from −4.37 to −2.04 for N.", "The remaining notes are on the crystal's structure and ground state.", "The crystal lies 25 meV per atom above another structure of this formula, one from our own calculations in space group Pmc2_1."]}, "run_times": {"this_property": ["r²SCAN DFPT Γ-point phonons, permittivity and Born charges with their ground state (5 atoms, 192 k-points, further k-points of its own for the field's response): 41 s on 4 vCPUs (AMD EPYC)."]}}